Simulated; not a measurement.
{"formula": "NbNi3Pt4", "space_group": "I4/mmm", "property": "orbital make-up of the electronic states", "method": {"name": "r²SCAN, with Löwdin's projections of the states", "program": "our DFT code", "known_error": "In our tests on 61 crystals, our DFT code and VASP agreed within 0.05 eV on a centre and 1 point on a share nine times in ten, but another choice of orbitals often changes a share by 10 to 60% of itself, and typically moves a centre by 0.1 eV, or by 0.3 for an early metal's d and 0.7 for a metal's p."}, "notes": ["Our DFT code projects the states on free atoms' orbitals, made orthogonal by Löwdin's method, and our own script averages over energy, so counts and shares are approximate.", "A shell's centre is the mean energy of the middle 80% of its filled states, over all its element's atoms, and its marks are the means around their 10% and 90% points. Its count includes its share of the bonds, so a formally empty shell has one too.", "Energies are from the Fermi level, and states are counted down to −12 eV, or −17 for Nb 4d. A shell may have gaps between its marks, so its centre is a mean and needn't be a level. Weight in a distant band can pull a mark far out, and the centre too.", "Densities of states are of both spins, and are converged to about 5%, except beside narrow peaks and in dips. Those at the Fermi level are averaged over about 0.1 eV, so beside a steep edge they take in its tail.", "The rest of the states lies in shells that aren't named, such as most elements' outer s, or in no orbital, as between the atoms. Most metals' empty p shells aren't projected on, so their neighbours' counts and shares take in part of that weight.", "These states are calculated without spin–orbit coupling, which would split Pt 5d.", "The remaining notes are on the crystal's structure and ground state.", "r²SCAN can give a metal moments that are too large, or that the real one lacks, and can choose the wrong order."], "caution": "The crystal's structure or ground state is in some doubt; see the notes after the results.", "structure": {"cell": {"a": 3.864, "c": 14.843}, "sites": [["Nb", "2a", 0, 0, 0], ["Ni", "2b", 0, 0, 0.5], ["Ni", "4e", 0, 0, 0.2533], ["Pt", "8g", 0, 0.5, 0.1272]], "relaxed_in": "r²SCAN", "starting_structure": "a calculated one from the Alexandria database"}, "values": {"filled_shells": {"Nb 4d": {"electrons_per_atom": 4.1, "centre_eV": -3.84, "lower_mark_eV": -6.4, "upper_mark_eV": -1.0}, "Ni 3d": {"electrons_per_atom": 8.8, "centre_eV": -1.81, "lower_mark_eV": -4.1, "upper_mark_eV": -0.5}, "Pt 5d": {"electrons_per_atom": 8.9, "centre_eV": -3.99, "lower_mark_eV": -6.1, "upper_mark_eV": -1.3}}, "states_at_the_fermi_level_per_eV_per_atom": 0.69, "mean_states_per_eV_per_atom_in_ranges_from_the_fermi_level": {"−1.5 to 0 eV": 1.39, "−0.3 to 0 eV": 0.99, "0 to 0.3 eV": 0.71, "0 to 1.5 eV": 0.65}, "shares_at_the_fermi_level_percent": {"Ni 3d": 57, "Pt 5d": 29, "Nb 4d": 7, "the rest": 8}, "states_at_the_fermi_level_per_eV_per_atom_of_its_element": {"Nb 4d": 0.36, "Ni 3d": 1.04, "Pt 5d": 0.39}}, "ground_state": {"method": "r²SCAN", "program": "our DFT code", "energy_above_hull_meV_per_atom": 41, "magnetic_order": "antiferromagnetic", "kind_of_order_is_decided_in_this_method": false}, "notes_on_the_results": {"notes": ["Within 1.5 eV of the Fermi level the density of states, per eV and atom and averaged over about 0.1 eV, is highest (1.73) at the lower end of that range. Within 1.5 eV of the Fermi level it is lowest (0.52) at +0.90 eV.", "The remaining notes are on the crystal's structure and ground state.", "The magnetic order is undecided, since the lowest states are too close to rank with confidence.", "In its magnetic order, a distortion strains the crystal by up to 0.3%, which is averaged out in the structure that is given."]}, "run_times": {"this_property": ["Our DFT code, r²SCAN single point with density of states (16 atoms, 7×7×7 k-mesh, 2,028-point k-mesh for the density of states, spin-polarised): 1.8 min on 16 vCPUs (AMD EPYC)."]}}